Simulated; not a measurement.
{"what": "The passage of one Cr atom through monolayer 1H-WSe₂ with a vacancy of one W and all its six Se neighbours.", "series": ["Metals through monolayer 1H-WSe₂ with a vacancy of one W and all its six Se neighbours (the metal changes)", "Cr through openings in monolayer 1H-WSe₂ (the opening changes)"], "method": "Plane-wave PAW DFT in our DFT code, with a smooth cutoff about 480 eV, Gaussian smearing of 0.01 eV, a dipole correction and a search for lower electronic states at each minimum and top. Structures, and every value that names no other method, are from r²SCAN+rVV10 on Γ alone, at its own lattice constant. The values of HSE06+rVV10, rev-vdW-DF2, RPBE are single points at those structures, and not their own minima or saddles. HSE06's rVV10 has our DFT code's own fitted damping. RPBE has no dispersion. Each value under energies includes the change that r²SCAN+rVV10 gave on a Γ-centred 3×3 k-mesh. The periodic cell is neutral, with one guest, and the sheet free-standing, with no substrate, metal film or field. Energies are static, with no zero-point or thermal terms, and with collinear spin and no spin–orbit coupling.", "search": "The learned potential PET-MAD-S 1.6 proposed the structures: it dropped the atom on up to ten spots of each face (or of one, where they're alike) and put it at 16 random places in the sheet, all within 3.9 Å of the defect's middle. The minima and tops given here were then relaxed in r²SCAN+rVV10, with every atom free and the cell fixed, the tops by a climbing elastic band. The atom was also dropped into the widest channel, and straight over the potential's best landing, in r²SCAN+rVV10 itself. The path is the lowest over all those hops, which may be joined through copies by symmetry. Hops that looked far lower than the highest weren't climbed. No path was tried on which the atom stays behind in place of one of the sheet's, so a lower route may exist.", "lab_check": "The barriers are unchecked, as we found no measured one for a metal's passage through a known opening. Against related measurements, mostly on supported sheets or bulk crystals, r²SCAN+rVV10 missed two of our marks. Taking a top under the free atom's energy plus 0.3 eV as passable, it gave 4 of 5 reported outcomes (3 of them inferred with DFT's help), but not the only one that was blocked, Au at bilayer silica. For K on graphene it gave a binding 46% (0.46 eV) stronger, and a height just over 7% lower, than those on graphite, against marks of 25% and 7%. It met our marks on 6 bond lengths in graphene's holes (1.2% off on average; 4 are EXAFS fits of N-doped carbon powders) and on adatoms' sites and magnetism (5 of 6 right, but not Co's site).", "known_errors": "The search can miss a lower path or minimum. A second one, with other random starts and twice the effort, moved 5 of 58 random cases' barriers by over 0.1 eV: one down by 0.4 eV (53%), and four up by 8 to 14%. Another learned potential led DFT to a barrier over 0.1 eV lower in 2 of 27 (by 4 to 5%), and to such a deeper minimum in 1 of 28 (by 7% of its binding). Cells about twice as large moved 10 barriers by 0.05 eV on average (1.5% of their mean, but 45% of the smallest), and their binding energies by up to 7%, though the cases that depend most on the k-mesh weren't among them. In 4 cases VASP, on the same structures, differed by up to 0.02 eV in the barrier (at most 8%) and up to 0.13 eV in the binding energy (29% of that one).", "definitions": "A minimum counts if the guest has pulled none of the sheet's atoms from its place and lies within 4.7 Å of the defect's axis, or else only where no other was found. A landing is the lowest such one that an atom dropped from that side relaxed into, which can lie within the sheet, or at which the proposed paths stopped at over 2.2 Å from the middle on that side, if the way from there has the same top. A barrier is the path's top over that landing, so it leaves out the energy to get away again afterwards. The binding energy is the free atom's and the empty sheet's, less that of the deepest minimum that counts, which needn't lie on the path. A height is over the sheet's middle plane, as that lies about the atom. The solid metal is antiferromagnetic bcc Cr.", "empty_sheet": {"cell": "W26Se48", "unstrained_lattice_constant_A": 3.299, "faces_are_alike": true, "widest_straight_channel_radius_to_the_nuclei_A": 3.27, "cell_moment_muB": {"r²SCAN+rVV10": 0.0, "HSE06+rVV10": 0.0, "rev-vdW-DF2": 0.0, "RPBE": 0.0}, "highest_filled_and_lowest_empty_level_from_the_upper_vacuum_eV": {"r²SCAN+rVV10": [-5.24, -4.92], "HSE06+rVV10": [-5.53, -4.79]}, "about": "This is the lowest form that was found from starts near the plain cut. One whose atoms have hopped to other sites could be lower.", "largest_move_as_the_opening_relaxed_A": 0.46}, "free_atom_moment_muB": {"r²SCAN+rVV10": 6.0, "HSE06+rVV10": 6.0, "rev-vdW-DF2": 6.0, "RPBE": 6.0}, "outcome": "From above the atom relaxes as far as it does from below, so no barrier was found on the way in. What holds it back is the depth of its minimum. In r²SCAN+rVV10 the opening holds the atom 4.0 eV more tightly than the perfect sheet does, so getting away costs more than passing.", "energies": {"barrier_from_above_eV": {"r²SCAN+rVV10": 0.0}, "binding_energy_eV": {"r²SCAN+rVV10": 4.93, "HSE06+rVV10": 4.66, "rev-vdW-DF2": 4.84, "RPBE": 4.48}, "deepest_minimum_over_the_solid_metal_eV": {"r²SCAN+rVV10": -1.18}, "deepest_minimum_over_an_adatom_on_the_perfect_sheet_eV": {"r²SCAN+rVV10": -4.04, "HSE06+rVV10": -3.91, "rev-vdW-DF2": -3.95, "RPBE": -4.08}}, "agreement": {"binding_energy": "The 4 functionals span 0.45 eV (9% of r²SCAN+rVV10's value), and agree on the sign."}, "landing_from_above": {"height_A": 0.0, "nearest_neighbours_A": {"W": [3.07, 3.07, 3.07, 3.07, 3.07, 3.07]}, "guest_hirshfeld_moment_muB": 3.99, "guest_bader_charge_e": 0.65, "largest_move_of_a_sheet_atom_A": 0.26, "cell_moment_muB": {"r²SCAN+rVV10": 0.0, "HSE06+rVV10": 0.0, "rev-vdW-DF2": 0.0, "RPBE": 0.0}, "highest_filled_and_lowest_empty_level_from_the_upper_vacuum_eV": {"r²SCAN+rVV10": [-5.37, -5.03], "HSE06+rVV10": [-5.59, -4.87]}}, "structures": {"about": "Cartesian positions in Å, from r²SCAN+rVV10, of the guest and of 24 of the sheet's atoms about its way.", "cell": [[14.846, 8.572, 0.0], [-14.846, 8.572, 0.0], [0.0, 0.0, 17.0]], "empty": ["W 3.24 -0.38 0.00", "Se 4.90 -1.01 1.70", "Se 4.90 -1.01 -1.70", "Se -2.94 1.70 1.58", "Se -2.94 1.70 -1.58", "W -1.34 2.98 0.00", "Se -1.60 4.74 1.70", "Se -1.60 4.74 -1.70", "W 1.35 2.98 0.00", "Se 2.91 1.67 1.58", "Se 2.91 1.67 -1.58", "Se 1.60 4.74 1.71", "Se 1.60 4.74 -1.71", "W -1.91 -2.66 0.00", "Se 0.01 -3.35 1.58", "Se 0.01 -3.35 -1.58", "W 1.95 -2.62 0.00", "Se 3.32 -3.74 1.70", "Se 3.32 -3.74 -1.70", "Se -3.31 -3.75 1.71", "Se -3.31 -3.75 -1.71", "Se -4.90 -0.99 1.70", "Se -4.90 -0.99 -1.70", "W -3.25 -0.33 0.00"], "landing_from_above": ["Cr 0.00 0.00 0.00", "W 3.07 -0.18 0.00", "Se 4.82 -0.93 1.65", "Se 4.82 -0.93 -1.65", "Se -3.00 1.73 1.65", "Se -3.00 1.73 -1.65", "W -1.37 2.75 0.00", "Se -1.60 4.64 1.65", "Se -1.61 4.64 -1.65", "W 1.37 2.75 0.00", "Se 3.00 1.73 1.65", "Se 3.00 1.73 -1.65", "Se 1.61 4.64 1.65", "Se 1.61 4.64 -1.65", "W -1.69 -2.56 0.00", "Se 0.00 -3.46 1.65", "Se 0.00 -3.46 -1.65", "W 1.69 -2.56 0.00", "Se 3.21 -3.71 1.65", "Se 3.21 -3.71 -1.65", "Se -3.21 -3.71 1.65", "Se -3.22 -3.71 -1.65", "Se -4.82 -0.93 1.65", "Se -4.82 -0.93 -1.65", "W -3.06 -0.19 0.00"]}, "run_times": ["relaxation with r²SCAN+rVV10 in our DFT code (3 atoms): 8 s on 8 vCPUs (AMD EPYC).", "starting structures, relaxed by the learned potential PET-MAD-S 1.6 (74 atoms): 56 s on 4 vCPUs (AMD EPYC).", "r²SCAN+rVV10 relaxations in our DFT code, with searches for lower electronic states, 25 runs (74 to 75 atoms): 590 to 6,847 s each on 16 vCPUs (AMD EPYC, AMD EPYC 9755, Intel Xeon).", "a search for resting places and paths, by the learned potential PET-MAD-S 1.6 (75 atoms): 101 s on 8 vCPUs (Intel Xeon).", "single points in our DFT code, with searches for lower electronic states, by r²SCAN+rVV10, rev-vdW-DF2, RPBE, 3 runs (1 to 75 atoms): 35 to 1,918 s each on 16 vCPUs (AMD EPYC, Intel Xeon).", "HSE06+rVV10 single point in our DFT code, started from r²SCAN+rVV10's, with searches for lower electronic states (75 atoms): 36 s on one H100.", "HSE06+rVV10 single point in our DFT code, started from r²SCAN+rVV10's, with searches for lower electronic states, 2 runs (1 to 74 atoms): 17 to 145 s each on one H200.", "r²SCAN+rVV10 relaxation of the solid metal in our DFT code (2 atoms): 10 s on 8 vCPUs (AMD EPYC)."]}